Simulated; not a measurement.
{"formula": "Sm2Pt3Ge5", "space_group": "Ibam", "property": "plasma frequency and Fermi velocity", "method": {"name": "r²SCAN", "program": "Our DFT code and BoltzTraP2 26.3.1", "known_error": "In our tests on 28 metals, its plasma frequencies missed the measured ones by 13% in the median and were mostly too high, most of all in the magnets Fe and FeSn, at 1.7 and 2.6 times the measured."}, "notes": ["BoltzTraP2 interpolated the bands from 4858 irreducible k-points. The sums over the Fermi surface are at 300 K, without spin–orbit coupling. The plasma frequency is Drude's, unscreened. All electrons are taken to have one mean free path λ, which isn't calculated. Correlations that make electrons heavier are left out.", "The remaining notes are on the crystal's structure and ground state.", "Sm is calculated as trivalent, with its 4f electrons held in the core, so their moment and levels are left out. Its PAW file is pslibrary's, regenerated with an added f projector that was set by agreement with VASP.", "The ground state's values with spin–orbit coupling are our DFT code's without it, plus the changes that VASP finds in r²SCAN, since our DFT code can't add it with our PAW files that hold 4f electrons in the core."], "values": {"plasma_frequency_eV": 3.0, "rms_fermi_velocity_1e5_m_per_s": 5.12, "resistivity_times_mean_free_path_1e-16_ohm_m2": 29.9, "lowest_plasma_frequency_eV": 2.23, "highest_plasma_frequency_eV": 3.54, "resistivity_times_mean_free_path_along_best_axis_1e-16_ohm_m2": 22.1, "resistivity_times_mean_free_path_along_worst_axis_1e-16_ohm_m2": 49.8}, "structure": {"cell": {"a": 10.188, "b": 11.77, "c": 6.302}, "sites": [["Sm", "8j", 0.228, 0.3689, 0], ["Pt", "4a", 0, 0, 0.25], ["Pt", "8j", 0.1102, 0.6389, 0], ["Ge", "4b", 0.5, 0, 0.25], ["Ge", "8g", 0, 0.2271, 0.25], ["Ge", "8j", 0.1544, 0.1055, 0]], "relaxed_in": "r²SCAN", "starting_structure": "a calculated one from the Materials Project"}, "ground_state": {"method": "r²SCAN", "program": "our DFT code", "energy_above_hull_meV_per_atom": 20, "magnetic_order_without_4f_moments": "none"}, "notes_on_the_results": {"notes": ["The plasma frequency is 3.54 eV along b, 3.09 along c and 2.23 along a, with a root mean square of 3.00. On their own k-mesh, these sums have 0.25 states per eV and atom at the Fermi level.", "The resistivity times λ is 22.1 × 10⁻¹⁶ Ω m² along b, 28.6 along c and 49.8 along a, with a harmonic mean of 29.9."]}, "run_times": {"this_property": ["Our DFT code, r²SCAN single point with band energies, 16 runs (20 atoms, 144 k-points): from 20 s (bands at 51 k-points) to 3.0 min (bands at 971 k-points) on 16 vCPUs, summing to 29 min.", "BoltzTraP2, band interpolation and Boltzmann transport, 5 runs (20 atoms, 5 bands): from 2 s (268 irreducible k-points) to 16 s (1,718 irreducible k-points) on 4 vCPUs (AMD EPYC), summing to 29 s.", "BoltzTraP2, band interpolation and Boltzmann transport (20 atoms, 5 bands, 4,858 irreducible k-points): 2.5 min on 32 vCPUs (AMD EPYC).", "Together these used 9.0 vCPU-hours."]}}